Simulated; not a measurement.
{"formula": "BaCl2", "space_group": "Pnma", "property": "electric field gradients and quadrupole couplings", "method": {"name": "r²SCAN+rVV10", "program": "dft", "known_error": "In our tests on 74 crystals, 83 quadrupole couplings of various elements lay typically 10% from the measured ones, and within 25% four times in five, though small ones can be far off."}, "notes": ["The gradients are for atoms at rest. Vzz is the tensor's principal value of largest size. A coupling is the size of eQVzz/h, for the isotope's tabulated quadrupole moment Q (Stone, IAEA, INDC(NDS)-0833, 2021). A site's number counts its element's sites in the structure's order.", "The remaining notes are on the crystal's structure and ground state.", "The gap of a halide in r²SCAN+rVV10 is typically 25 to 35% too narrow, by our tests."], "caution": "Some of these results are doubtful; see the notes after them.", "structure": {"cell": {"a": 7.823, "b": 4.704, "c": 9.423}, "sites": [["Ba", "4c", 0.2486, 0.25, 0.1195], ["Cl", "4c", 0.0306, 0.25, 0.8284], ["Cl", "4c", 0.1435, 0.25, 0.4315]], "relaxed_in": "r²SCAN+rVV10", "starting_structure": "a measured one from the Crystallography Open Database"}, "values": {"sites": {"Ba": {"Vzz_1e21_V_per_m2": -5.61, "asymmetry": 0.84, "isotope": "137Ba", "quadrupole_coupling_size_MHz": 32.0, "highest_NQR_line_MHz": 17.8}, "Cl1": {"Vzz_1e21_V_per_m2": -1.94, "asymmetry": 0.13, "Vzz_axis": "towards a neighbouring Ba", "isotope": "35Cl", "quadrupole_coupling_size_MHz": 3.84, "highest_NQR_line_MHz": 1.93}, "Cl2": {"Vzz_1e21_V_per_m2": 2.17, "asymmetry": 0.11, "Vzz_axis": "at 45° to its shortest bond (to Ba)", "isotope": "35Cl", "quadrupole_coupling_size_MHz": 4.3, "highest_NQR_line_MHz": 2.15}}}, "ground_state": {"method": "r²SCAN+rVV10", "program": "dft", "energy_above_hull_meV_per_atom": 0, "magnetic_order": "none"}, "notes_on_the_results": {"notes": ["By Löwdin's projections, Cl1's p orbital along the axis of Vzz holds 1.85 electrons, and the two across it 1.83 each on average; Cl2's p orbital along the axis of Vzz holds 1.80 electrons, and the two across it 1.83 each on average. These counts move charge from anions to cations, so they compare only between sites with like neighbours, and to about 0.03 electron. In our tests an imbalance of under 0.2 electron followed the gradient poorly.", "Where the asymmetry is near 1, Vzz's sign and axis say little."]}, "run_times": {"this_property": ["r²SCAN+rVV10 single point with electric field gradients (12 atoms, 108 k-points): 15 s on 4 vCPUs (AMD EPYC).", "r²SCAN+rVV10 single point (12 atoms, 108 k-points): 23 s on 4 vCPUs (AMD EPYC).", "Together these used 2.5 vCPU-minutes."]}}